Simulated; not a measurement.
{"formula": "BiRuO4", "space_group": "P2_1/c", "property": "orbital make-up of the electronic states", "method": {"name": "r²SCAN, with Löwdin's projections of the states", "program": "our DFT code", "known_error": "In our tests on 61 crystals, our DFT code and VASP agreed within 0.05 eV on a centre and 1 point on a share nine times in ten, but another choice of orbitals often changes a share by 10 to 60% of itself, and typically moves a centre by 0.1 eV, or by 0.3 for an early metal's d and 0.7 for a metal's p."}, "notes": ["Our DFT code projects the states on free atoms' orbitals, made orthogonal by Löwdin's method, and our own script averages over energy, so counts and shares are approximate.", "A shell's centre is the mean energy of the middle 80% of its filled states, over all its element's atoms, and its marks are the means around their 10% and 90% points. Its count includes its share of the bonds, so a formally empty shell has one too.", "What a shell has below the lowest energy that is counted, as in the 2s bands of N, O and F, is left out, so its count can be short.", "Energies are from the valence-band top, and states are counted down to −12 eV, or −17 for Bi 6s. A shell may have gaps between its marks, so its centre is a mean and needn't be a level. Weight in a distant band can pull a mark far out, and the centre too.", "The shares of the highest filled and the lowest empty state are means over any states that are degenerate with them. Those within 0.3 eV can differ, since a flatter band nearby can outweigh that state.", "The rest of the states lies in shells that aren't named, such as most elements' outer s, or in no orbital, as between the atoms. Most metals' empty p shells aren't projected on, so their neighbours' counts and shares take in part of that weight.", "These states are calculated without spin–orbit coupling, which would split Bi 6p.", "The remaining notes are on the crystal's structure and ground state.", "The ground state's band edges weren't searched for again with spin–orbit coupling, so its gap with that may be too wide. The ground state's two gaps alone don't show whether spin–orbit coupling has inverted the bands.", "The magnetic orders were compared without spin–orbit coupling, which is strong on Ru, and can change which is lowest.", "r²SCAN can choose the wrong magnetic order, or give one to a crystal that really has none."], "caution": "The crystal's structure or ground state is in some doubt; see the notes after the results.", "structure": {"cell": {"a": 7.479, "b": 5.467, "c": 7.552, "beta": 101.43}, "sites": [["Bi", "4e", 0.164, 0.2181, 0.3904], ["Ru", "4e", 0.3353, 0.7344, 0.2031], ["O", "4e", 0.1096, 0.5299, 0.1792], ["O", "4e", 0.1791, 0.0026, 0.134], ["O", "4e", 0.3297, 0.6564, 0.9502], ["O", "4e", 0.4429, 0.0881, 0.7875]], "relaxed_in": "r²SCAN", "starting_structure": "a calculated one from the Alexandria database"}, "values": {"filled_shells": {"Bi 6s": {"electrons_per_atom": 1.8, "centre_eV": -8.64, "lower_mark_eV": -10.6, "upper_mark_eV": -1.3}, "Bi 6p": {"electrons_per_atom": 1.2, "centre_eV": -4.46, "lower_mark_eV": -6.7, "upper_mark_eV": -1.7}, "Ru 4d": {"electrons_per_atom": 5.6, "centre_eV": -4.35, "lower_mark_eV": -7.0, "upper_mark_eV": -0.7}, "O 2p": {"electrons_per_atom": 4.9, "centre_eV": -3.66, "lower_mark_eV": -6.7, "upper_mark_eV": -1.2}}, "shares_within_0.3_eV_of_the_valence_band_top_percent": {"O 2p": 57, "Ru 4d": 30, "Bi 6s": 7, "Bi 6p": 3, "the rest": 3}, "shares_within_0.3_eV_of_the_conduction_band_bottom_percent": {"Ru 4d": 63, "O 2p": 29, "Bi 6p": 5, "Bi 6s": 1, "the rest": 3}, "shares_of_the_highest_filled_state_percent": {"O 2p": 58, "Ru 4d": 29, "Bi 6s": 8, "Bi 6p": 2, "the rest": 3}, "shares_of_the_lowest_empty_state_percent": {"Ru 4d": 67, "O 2p": 25, "Bi 6p": 3, "the rest": 5}}, "ground_state": {"method": "r²SCAN", "program": "our DFT code", "energy_above_hull_meV_per_atom": 0, "magnetic_order": "antiferromagnetic"}, "notes_on_the_results": {"notes": ["The remaining notes are on the crystal's structure and ground state.", "Without a U, the gap in r²SCAN of a compound with moments on an open d shell can be several times too narrow."]}, "run_times": {"this_property": ["Our DFT code, r²SCAN single point with density of states (48 atoms, 72 k-points, 320-point k-mesh for the density of states, spin-polarised): 7.7 min on 16 vCPUs (AMD EPYC)."]}}